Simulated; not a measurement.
{"formula": "InGa5", "space_group": "Immm", "property": "relaxed structure and formation energy", "method": {"name": "r²SCAN", "program": "dft", "known_error": "On alloys and other crystals with few anions or none in our tests, it missed measured formation enthalpies by 0.05 eV per atom and volumes by 1.5% on average. Its competing phases and elements may have used any of our builds. Put on one zero, their energies agreed within 0.13 meV per atom in nine of ten, but about one magnetic run in fifty ended in another state."}, "notes": ["The hull is built from a list of measured and predicted phases of these elements, in the same method. Most of those were relaxed by a learned potential and then loosely by DFT, which in a few left the potential's cell as it was.", "The states at the Fermi level are averaged over about 0.1 eV.", "A label such as Ga1 counts that element's sites, in the structure's order.", "The formation energy is relative to tetragonal In and α-Ga."], "caution": "Some of these results are doubtful; see the notes after them.", "structure": {"cell": {"a": 3.808, "b": 7.648, "c": 8.337}, "sites": [["In", "2a", 0, 0, 0], ["Ga", "2d", 0.5, 0, 0.5], ["Ga", "8l", 0, 0.1802, 0.335]], "relaxed_in": "r²SCAN", "before_relaxation": {"source": "a calculated one from the Alexandria database", "space_group": "Immm", "cell": {"a": 3.624, "b": 6.826, "c": 10.221}, "sites": [["In", "2a", 0, 0, 0], ["Ga", "2d", 0.5, 0, 0.5], ["Ga", "8l", 0, 0.2118, 0.345]]}}, "values": {"formation_energy_eV_per_atom": 0.095, "energy_above_hull_meV_per_atom": 95, "cohesive_energy_eV_per_atom": 2.67, "band_gap_eV": 0.0, "states_at_fermi_level_per_eV_per_atom": 0.31, "unenhanced_sommerfeld_coefficient_mJ_per_K2_per_mol_of_atoms": 0.73, "density_g_per_cm3": 6.34, "volume_Å3_per_atom": 20.23, "magnetic_order": "none", "dimensions_of_bonding": 3, "is_polar": false, "nearest_neighbours_Å": {"Ga–Ga": 2.6, "In–Ga": 3.11}, "neighbours": {"In": "12 Ga (4 at 3.11 and 8 at 3.39 Å)", "Ga1": "8 Ga at 2.72 Å [distorted cube]", "Ga2": "6 Ga at 2.60 to 2.76 Å and 3 In (1 at 3.11 and 2 at 3.39 Å)"}, "shortest_distances_of_other_pairs_Å": {"In–In": 3.81}, "lowest_mixture_of_other_formulas": [{"formula": "Ga", "share_of_atoms": 0.833}, {"formula": "In", "share_of_atoms": 0.167}], "energy_above_that_mixture_meV_per_atom": 95}, "notes_on_the_results": {"notes": ["DFT reaches this structure both by itself and after a learned potential has taken the relaxation's first steps. No distortion of lower symmetry was looked for, except any that an order of spins or orbitals brings, so the crystal may be unstable against one.", "The crystal's relaxation moved far from the starting structure.", "Another structure of this formula, one from Alexandria in space group Cmmm, lies 39 meV per atom above the crystal.", "No moments survive from a start with parallel spins."]}, "run_times": {"relaxation_and_ground_state": ["The learned potential PET-MAD, first guess at the structure, which DFT may not use (6 atoms): 18 s on 4 vCPUs (AMD EPYC).", "r²SCAN single point, 6 runs (6 atoms): from 7 s (288 k-points, light settings) to 20 s (80 k-points, spin-polarised) on 4 vCPUs (Intel Xeon), summing to 78 s.", "r²SCAN relaxation, 3 runs (6 atoms): from 6 s (375 k-points, 6 steps) to 15 s (800 k-points, 8 steps) on 16 vCPUs, summing to 31 s.", "r²SCAN relaxation, 4 runs (6 atoms): from 13 s (144 k-points, 3 steps) to 23 s (135 k-points, 12 steps) on 4 vCPUs (Intel Xeon), summing to 73 s.", "r²SCAN single point with band energies (6 atoms, 375 k-points, bands at 300 k-points): 8 s on 16 vCPUs (Intel Xeon).", "Together these used 22 vCPU-minutes."]}}